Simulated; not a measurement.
{"formula": "Mn5Ir", "space_group": "C2/m", "property": "Mössbauer parameters", "of": {"nucleus": "193Ir"}, "method": {"name": "r²SCAN", "program": "dft", "known_error": "These runs use the DFT code's usual PAW data, as the ground state did."}, "notes": ["The hyperfine field rests on the calculated magnetic order, leaves out its orbital and dipolar parts, which can be as large, and isn't given as a value. It has hardly been tested at this nucleus, and may be several times off.", "Spin–orbit coupling is left out, which can move the gradients at and beside Ir. In our tests it moved some heavy elements' by next to nothing, and Bi's in Bi₂Se₃ by over half.", "The gradients are those of the magnetic state, whose order, uneven filling of the orbitals or slight distortion can give a site a gradient or an asymmetry that the structure's symmetry forbids.", "The remaining notes are on the crystal's structure and ground state.", "r²SCAN can give a metal moments that are too large, or that the real one lacks, and can choose the wrong order.", "r²SCAN's large moments on Mn made several metals' volumes over 5% too large in our tests."], "caution": "The crystal's structure or ground state is in some doubt; see the notes after the results.", "structure": {"cell": {"a": 8.728, "b": 3.714, "c": 5.528, "beta": 108.11}, "sites": [["Mn", "2a", 0, 0, 0], ["Mn", "4i", 0.3271, 0, 0.6621], ["Mn", "4i", 0.3407, 0, 0.1727], ["Ir", "2c", 0, 0, 0.5]], "relaxed_in": "r²SCAN", "starting_structure": "a calculated one from the Alexandria database"}, "values": {"sites": {"Ir": {"isomer_shift_mm_per_s": 0.94, "quadrupole_splitting_mm_per_s": -0.15, "Vzz_1e21_V_per_m2": -0.92, "asymmetry": 0.61, "Vzz_axis": "along b", "contact_hyperfine_field_T": null}}}, "ground_state": {"method": "r²SCAN", "program": "dft", "energy_above_hull_meV_per_atom": 15, "magnetic_order": "antiferromagnetic"}, "notes_on_the_results": {"notes": ["The parameters are for atoms at rest. Velocities are for the γ ray of 73 keV. The splitting has the sign of eQVzz, for the ground level's tabulated quadrupole moment Q of +751 mb (Stone, IAEA, INDC(NDS)-0833, 2021).", "At Ir, a coarser mesh of k-points changes the quadrupole splitting by 0.02 mm/s.", "At Ir the calculation gives a contact hyperfine field of size 101.3 T.", "By Löwdin's projections in the DFT code, Ir's d orbitals hold 8.24 electrons, and dxy + dx²−y² − (dxz + dyz)/2 − dz² is −0.05, with z along the axis of Vzz. These counts move charge from anions to cations, so they compare only between sites with like neighbours, and to about 0.03 electron. A positive imbalance makes Vzz more positive, but uneven p orbitals, which aren't counted, often outweigh it.", "The isomer shift is against Ir metal, from the density at the nucleus by a straight line that is fitted to the measured shifts of 7 sites. So few sites make the known error itself unsure, and five of them are complex ions, which we calculated in salts of our own choice.", "The remaining notes are on the crystal's structure and ground state.", "The crystal's relaxation moved far from the starting structure.", "The crystal's relaxation began in space group Cm with 6 atoms in the primitive cell, and ended within 0.03 Å of the higher symmetry of space group C2/m.", "A non-collinear magnetic order, of which none was calculated, is likely to be lower."]}, "run_times": {"this_property": ["r²SCAN single point with electric field gradients (12 atoms, 1,056 k-points, spin-polarised): 2.2 min on 16 vCPUs (Intel Xeon).", "r²SCAN single point with electric field gradients on a coarser k-mesh as a check (12 atoms, 486 k-points, spin-polarised): 90 s on 16 vCPUs (Intel Xeon).", "r²SCAN single point (12 atoms, 648 k-points, spin-polarised): 1.7 min on 16 vCPUs (Intel Xeon).", "Together these used 86 vCPU-minutes."]}}